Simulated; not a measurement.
{"film": "amorphous In–Ga oxide (In:Ga = 2:1)", "defect": "one added H", "method": "Plane-wave PAW DFT in VASP 6.6.1, with the potentials In_d, Ga_d_GW, Zn, O and H, at 450 eV, in a periodic amorphous cell of about 72 metal atoms, made self-consistent at the one k-point (¼, ¼, ¼). Each run begins with a rough one in PBEsol, which in a charged cell gives a BRMIX warning, as it starts from neutral atoms. Every run is a single point at a structure that r²SCAN relaxed in our DFT code, in a cell that a learned potential had quenched. A defect's structure is a minimum from a search about one site. It needn't be the lowest there, nor its charge the stable one. The cell has one defect for about 100 O, and a uniform background cancels any charge. Its O are matched to the perfect film's by the least movement, which also names any vacant site, and a distance from the defect is from the nearest of that site and its H. r²SCAN and LAK are meta-GGAs, and HSE06 is a screened hybrid. A shift is a core electron's binding energy, as XPS sees it, less its element's mean in the perfect cell. An initial-state shift has no hole, and is that of the depth of r²SCAN's 1s level, for the metals too. A shift with the hole comes from the cost in total energy of taking an electron from one atom's O 1s, In 3d, Ga 2p or Zn 2p shell and out of the cell, while the valence electrons relax, without spin, and the atoms and the other core electrons are held. That cost less the 1s level's depth is set against its mean over eight O, or two atoms of that metal, drawn at random from the perfect cell, and the difference is added to the initial-state shift. A defect's cell is aligned with the perfect one on the levels of the half of the atoms that lie furthest from the defect. The atoms described are any hydroxyl's O, the nearest metal to any H on metal and, where electrons are trapped, the nearby metal or pair of metals whose spheres gain most s electrons in r²SCAN. Beside an H, those must also match the metals that hold the electrons in our DFT code. If that leaves no O or no metal, the most changed one is added, which is that within 4 Å whose 1s level the defect moves most, up or down. In, Ga and Zn count as bonded to O within 2.65, 2.35 and 2.5 Å, and to H within 2.45, 2.2 and 2.25, and H to O within 1.3.", "film's_making": "The film is modelled by 8 cubic, periodic and stoichiometric cells of 180 atoms, with no surface and no hydrogen of their own. A learned potential cooled each from a melt, at 10 K/ps from 1,900 to 700 K, at no pressure. r²SCAN relaxed the cells to zero pressure, though a cube keeps a shear stress of about 1 GPa, and aged them: it put a vacancy (neutral, and +2) or a proton at each O, or a hydride beside each metal atom, relaxed, undid that and relaxed again, and kept any form that was over 0.04 eV lower with no O–O or metal–metal bond. A wider search can still find lower ones. A sputtered or ALD film isn't made so, and its structure may differ.", "known_errors": "An initial-state shift can have the wrong sign beside a defect: in our first 450 or so defects, r²SCAN's hole added 0.4 to 1.0 eV at a hydroxyl, and took 0.3 to 1.0 eV from a metal with trapped electrons, 0.2 ± 0.1 from a hydride's metal and 0.1 ± 0.2 from an O beside a vacancy. Beside a charged defect that was alone, with no free carriers, the shifts would be roughly 0.2 eV higher for each positive charge and lower for each negative one, which can be 100% of them, and that isn't added. The few drawn atoms leave the zero of the shifts with a hole unsure by about 0.04 eV, or 8% of a shift of 0.5 eV. In five defects' cells, a cutoff of 600 eV or four k-points moved r²SCAN's shifts by at most 0.01 eV, or 2% of their mean size. Between gases, such shifts were within about 5% of those of PySCF with all electrons, though each metal had only two or three gases. No larger cell was tried, and no second code has repeated a film.", "lab_check": "Against hydroxyls' measured O 1s shifts in eight crystalline hydroxides and oxyhydroxides, r²SCAN's were 14% (0.16 eV) off on average, mostly too small, which passes our bar of 25%. LAK's and HSE06's were 12% off. In amorphous InGaZnO₄, ZnGa₂O₄ and ZnAl₂O₄, seven separations of O 1s from a metal's line, less the same in that metal's own oxide, were 92% (0.23 eV) off in r²SCAN, which misses that bar, though the sources themselves scatter by 0.1 to 0.3 eV. The shifts of metal–metal bonds in GaSe and InSe had the right sign and were 33% too small, but are too few for a test. No shift at a vacancy or a hydride was checked.", "series": "XPS shifts: added H atoms in amorphous In–Ga oxide (In:Ga = 2:1)", "cell": {"name": "cell 4, site 86", "atoms_with_no_defect": "In48 Ga24 O108", "side_Å": 13.19, "film's_density_g/cm³": 6.44}, "charge": "−1", "hydrogen_is": "a hydroxyl", "atoms_within_4_Å_of_the_defect_or_described_below,_by_their_numbers_in_this_cell,_xyz_in_Å": "H 180: 0.00 0.00 0.00; O 127: 0.43 0.17 -0.88; O 161: -0.44 -0.46 1.60; O 130: -1.75 -1.54 -0.51; Ga 57: 0.02 1.89 -1.47; In 1: -0.13 -1.54 -2.07; Ga 65: -1.98 -1.42 1.30; O 86: 0.92 2.68 0.05; O 83: 1.90 0.76 2.07; In 7: 1.42 -1.27 2.37; O 79: -1.68 2.40 -0.98; In 45: -0.38 1.26 2.82; In 11: 2.72 1.55 0.30; O 97: 1.56 -2.63 -1.46; O 113: 0.99 -3.05 1.29; O 138: 3.24 0.01 -1.47; O 81: -2.25 2.04 2.15; O 95: 1.56 2.33 -2.55; O 107: 1.08 -0.79 -3.62; Ga 56: 3.19 -1.88 -1.23; O 93: -0.87 1.90 -3.39; In 18: -0.94 -0.34 5.06", "about_this_form": ["Its H is bonded as at charge +1, and metals nearby trap the two further electrons. Except in Ga-rich films with no In, such forms nearly always lie over their site's form at +1 in HSE06, even with the Fermi level at the conduction edge."], "atoms": [{"line": "O 1s of atom 127", "is": "a hydroxyl's O", "neighbours_(and_how_many_O_each_metal_has)": "Ga at 1.87 Å (5 O), In at 2.16 Å (6 O); H at 0.994 Å", "from_the_defect_Å": 0.99, "in_the_perfect_film": "Ga at 1.84 Å (5 O), In at 2.10 Å (5 O), In at 2.52 Å (7 O), In at 2.57 Å (6 O)", "moved_from_there_Å": 0.41, "initial-state_shift_in_r²SCAN_eV": 0.36, "of_which_the_change_from_the_perfect_film_eV": 0.7, "shift_with_the_hole_eV": {"r²SCAN": 1.17, "LAK": 1.26, "HSE06": 1.15}}, {"line": "In 3d of atom 18", "is": "a metal with a share of the trapped electrons", "neighbours": "O at 2.12, 2.19, 2.25 and 2.57 Å; nearest metal In at 2.81 Å", "from_the_defect_Å": 5.16, "in_the_perfect_film": "O at 2.08, 2.11, 2.12, 2.15 and 2.46 Å; nearest metal In at 3.30 Å", "moved_from_there_Å": 0.3, "s_electrons_gained_in_r²SCAN": 0.19, "initial-state_shift_in_r²SCAN_eV": 0.12, "of_which_the_change_from_the_perfect_film_eV": -0.45, "shift_with_the_hole_eV": {"r²SCAN": -0.51, "LAK": -0.5, "HSE06": -0.52}}, {"line": "In 3d of atom 45", "is": "a metal with a share of the trapped electrons", "neighbours": "O at 2.09, 2.11, 2.14 and 2.45 Å; nearest metal In at 2.81 Å", "from_the_defect_Å": 3.11, "in_the_perfect_film": "O at 2.12, 2.17, 2.18, 2.18, 2.24 and 2.57 Å; nearest metal Ga at 3.12 Å", "moved_from_there_Å": 1.26, "s_electrons_gained_in_r²SCAN": 0.12, "initial-state_shift_in_r²SCAN_eV": 0.22, "of_which_the_change_from_the_perfect_film_eV": -0.23, "shift_with_the_hole_eV": {"r²SCAN": -0.31, "LAK": -0.35, "HSE06": -0.32}}], "other_atoms_within_4_Å": {"columns": "the atom (and its neighbours), its distance from the defect in Å, its initial-state shift in r²SCAN, and the change in that from the perfect film, in eV", "rows": ["O 161 (In2Ga, was In3Ga) 1.72 -0.20 -0.70", "O 130 (In2Ga) 2.39 -0.50 -0.24", "Ga 57 (5 O) 2.40 -0.21 -0.13", "In 1 (6 O, was 5 O) 2.59 -0.43 -0.16", "Ga 65 (4 O) 2.76 -0.24 -0.26", "O 86 (InGa2, was In2Ga2) 2.84 -0.28 -0.55", "O 83 (In3Ga) 2.91 -0.10 -0.42", "In 7 (5 O) 3.04 0.11 0.02", "O 79 (In2Ga) 3.08 -0.69 -0.09", "In 11 (6 O, was 7 O) 3.15 0.07 -0.21", "O 97 (In2Ga) 3.39 -0.39 -0.24", "O 113 (In4, was In3) 3.45 -0.13 0.14", "O 138 (In3Ga) 3.55 0.28 -0.10", "O 81 (In4) 3.72 0.18 -0.18", "O 95 (In2Ga2) 3.79 -0.16 -0.17", "O 107 (In3) 3.85 -0.77 -0.10", "Ga 56 (4 O) 3.90 -0.28 -0.11", "O 93 (In3Ga) 3.98 -0.04 -0.27"]}, "initial-state_shifts_in_r²SCAN_of_the_cell's_107_O_other_than_a_hydroxyl's": {"mean_change_from_the_perfect_film_of_the_12_within_4_Å_eV": -0.24, "greatest_eV": {"here": 0.56, "at_the_same_sites_in_the_perfect_film": 0.6}, "number_over_+0.8_eV": {"here": 0, "at_the_same_sites_in_the_perfect_film": 0}}, "rough_addition_to_the_shifts_beside_the_defect_if_it_were_alone,_with_no_background_or_free_carriers,_as_a_point_charge_in_the_film's_calculated_static_permittivity_eV": -0.17, "mean_seconds_for_one_hole_on_16_vCPUs,_with_the_last_two_starting_from_r²SCAN's_orbitals": {"the start in PBEsol": 398, "r²SCAN": 610, "LAK": 779, "HSE06": 3651}, "run_times": ["r²SCAN ground state, with core levels and field gradients, in VASP, 2 runs (180 to 181 atoms): 650 to 1,107 s each on 16 vCPUs (AMD EPYC, Intel Xeon).", "single points with a core hole in r²SCAN, then LAK, then HSE06, in VASP, 3 runs (181 atoms): 4,527 to 6,472 s each on 16 vCPUs (AMD EPYC).", "LAK ground state, with core levels and field gradients, in VASP (181 atoms): 1,126 s on 16 vCPUs (AMD EPYC).", "HSE06 ground state, with core levels and field gradients, in VASP (181 atoms): 4,113 s on 16 vCPUs (AMD EPYC)."]}